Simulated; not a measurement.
{"property": "binding of a point defect to a dislocation", "host": "Si", "host_structure": "diamond-cubic", "dislocation": "90° Shockley partial", "burgers_vector": "1/6⟨112⟩, 2.22 Å long", "line": "⟨110⟩", "glide_plane": "{111}", "form": "glide set, with the double-period reconstruction", "defect": "Ge in place of Si", "series": ["Substitutes for Si, and its vacancy, at the 90° Shockley partial (double period) in Si, by defect", "Ge in place of Si at the dislocations of Si, by dislocation", "Substitutional Ge at the 90° Shockley partial (double period) in diamond-cubic elements, by host"], "definition": "The defect's energy in the perfect crystal less that at its best place found at the core, each over the same cell without it, so that a positive value means attraction. The defect is defined by the atoms added and removed, and may take any shape. The main value has the Fermi level at the middle of each method's own gap, and on each side the charge that HSE06 makes stable there, among those found. The cores' own bands keep their filling.", "cell": "A periodic cell of 576 atoms, 15.4 Å long along the line, has two straight dislocations of opposite sign, joined by a ribbon of intrinsic stacking fault. Each lies 19 Å from the nearest other, and the cell was strained to cancel its mean stress, except along the line. One dislocation takes the defect.", "method": "Plane-wave PAW DFT in our DFT code, at 0 K, with no vibrations or spin–orbit coupling. Every run has a cutoff of 330 eV (the middle of its fade, and below the program's default for many elements) and Gaussian smearing of 0.01 eV. r²SCAN relaxed the structures, at its own lattice. The values in HSE06 and a dielectric-dependent r²SCAN hybrid (8.5% exact exchange, which is 1/ε∞ in r²SCAN) are single points on those. Each supercell's energy follows our DFT code's search for lower electronic states, magnetic ones included. The reference is a perfect supercell of 576 atoms with the same length along the line. Forces are under 0.02 eV/Å, at the k-point (¼, ¼, ¼). Charged cells have Kumagai and Oba's correction, with r²SCAN's static permittivity (a mean of 11.7), and the two cells are aligned by the potential at the atoms farthest from the cores. A charge counts only where our own test finds its carriers bound to the defect, and not spread through the cell or along a core. A carrier that only a hybrid's own relaxation would trap is missed.", "search": "At the core the learned potential PET-MAD made 79 relaxations, from unlike sites and from random leaps. At each charge of the main search another learned potential relaxed 59 starts. DFT relaxed 13 structures: the lowest of those and some sites picked for their strain or bonding, and at other charges its own lowest and some with a bond opened. The perfect crystal was searched likewise, with 3 in DFT.", "known_errors": "This kind of calculation missed its small check against measurements. In Si, r²SCAN binds neutral O 44% and neutral B 90% more strongly than measured, and neutral Au 53% more weakly, though measurements average over sites. A weaker check of sites, mostly against images of nitride alloys, passed with 9 of 10: in eight cases in GaN, AlN and diamond (four from one experiment) r²SCAN puts the solute on the observed side of the core, as its size alone would, and in GaN it picks the dislocation that gathers more Al, but not the one that gathers more Mg. Binding energies in other hosts, and the charge levels, are unchecked. In 15 repeats, a cell with 1.8 times the atoms changed r²SCAN's binding by 0.025 eV (3%) on average, and by up to 0.08 eV (20%) for a charged dopant in GaAs. In 5, a longer line changed it by 0.016 eV (1%) on average. In 29 random cases, two searches from different seeds, one twice as wide and neither with exchanges of atoms, gave main values within 0.05 eV in 25. For a vacancy and an interstitial in SiC they differed by 0.6 and 0.7 eV (19 and 66%). In 6 cases the energy at some charge differed by over 0.1 eV, so the other charges and the levels are less sure. On 67 bindings in 14 semiconductors, r²SCAN in VASP differed by 0.024 eV (2%) on average, and at most by 0.18 eV (43%), for Cu in InP. That leaves out five in which VASP ended in another spin state, and those in which it gave no value. In 58 tests of r²SCAN, PBEsol and RPBE on small cells, these settings gave forces within 0.5% of those at 600 eV with the default cores.", "charge": {"at_the_core": 0, "in_the_perfect_crystal": 0}, "binding_energy_eV": {"r²SCAN": 0.09, "HSE06": 0.1, "dielectric-dependent r²SCAN hybrid": 0.09}, "agreement": "All find attraction. They span 0.01 eV, or 11% of their mean size.", "second_code": {"about": "r²SCAN single points on the same structures and k-points, in VASP at 520 eV with its own PAW files and from the same starting moments, with the charge 0 on both sides.", "binding_eV": {"VASP": 0.1, "our DFT code": 0.09}}, "by_charge": {"+2": {"r²SCAN at the core": "leaves holes in a band", "r²SCAN in the perfect crystal": "leaves holes in a band"}, "0": {"r²SCAN at the core": "4 Si at 2.41–2.50 Å, 0.0 μB", "r²SCAN in the perfect crystal": "4 Si at 2.39 Å, 0.0 μB", "binding_eV": {"r²SCAN": 0.09, "HSE06": 0.1}}, "−2": {"r²SCAN at the core": "leaves electrons in a band", "r²SCAN in the perfect crystal": "leaves electrons in a band"}}, "charge_levels": {"about": "Transitions between the charges that count, in eV above the perfect crystal's valence edge, so with no shallow, hydrogen-like ones. HSE06 has only the charges that r²SCAN makes stable in or near its gap, at the core or in the crystal. The core's are given only within the window in which the clean core stays neutral, as judged by the clean array's bands and by opening a bond to trap two carriers.", "r²SCAN": {"crystal's_gap": 0.77, "in_the_perfect_crystal": "none found", "window": [0.07, 0.59], "at_the_core": "none found", "binding_eV_with_the_Fermi_level_at_the_window's_ends": [0.09, 0.09]}, "HSE06": {"crystal's_gap": 1.15, "in_the_perfect_crystal": "none found", "window": [0.09, 0.97], "at_the_core": "none found", "binding_eV_with_the_Fermi_level_at_the_window's_ends": [0.1, 0.1]}}, "by_place": {"about": "r²SCAN's binding at each unlike place that it relaxed, with the charge 0 there and in the perfect crystal.", "columns": ["x from the core's middle (Å)", "y", "the clean site's volume (% over the crystal's)", "nearest atoms", "binding (eV)"], "rows": [[2.2, 3.5, 6.6, "4 Si at 2.41–2.50 Å", 0.09], [-1.2, 3.6, 4.6, "4 Si at 2.39–2.49 Å", 0.07], [-1.2, 3.6, 5.4, "4 Si at 2.42–2.46 Å", 0.07], [0.1, 2.8, 6.6, "4 Si at 2.42–2.47 Å", 0.06], [0.6, -0.5, 0.0, "4 Si at 2.36–2.46 Å", 0.02], [-11.0, -8.9, 0.1, "4 Si at 2.39–2.40 Å", 0.0, "between the dislocations"], [-2.2, -3.6, -5.9, "4 Si at 2.34–2.37 Å", -0.07]]}, "structures_in_r²SCAN": {"about": "Of the main states. Atoms are given in Å from the guest, with z along the line, and at the core y normal to {111}. The crystal's nearest neighbours are 2.36 Å apart. A Löwdin charge depends on its basis, and suits only a comparison of the two places.", "clean_core": {"period_ang": 7.7, "in_7.70_ang_of_line": {"rings_of_3_4_5_or_7_atoms": {"5": 4, "7": 8}, "atoms_without_their_four_usual_neighbours": {}}, "shortest_and_longest_bonds_ang": {"Si–Si": [2.31, 2.46]}, "least_and_greatest_bond_angle_deg": [94, 134]}, "at_the_core": {"ang_from_the_core's_middle": 4.2, "side": "away from the extra half-plane (stretched)", "clean_site's_Voronoi_volume_percent_over_the_crystal's": 6.6, "clean_site's_neighbours": {"Si": 4}, "electron's_potential_energy_at_the_clean_site_over_the_far_atoms'_eV": -0.35, "nearest_atoms": "4 Si at 2.41–2.50 Å", "ang_off_its_site": 0.01, "host_atoms_that_moved_over_0.3_bonds": 0, "Lowdin_charge_e": -0.07, "moment_added_to_the_cell_muB": 0.0, "atoms": ["Ge 0.00 0.00 0.00", "Si 1.28 -0.69 1.93", "Si 1.31 -0.69 -1.94", "Si -0.01 2.45 -0.01", "Si -2.39 -0.75 0.10", "Si 1.53 -3.05 1.76", "Si 0.13 0.12 -3.85", "Si 0.13 0.12 3.86", "Si -3.40 0.05 -1.89", "Si -1.12 3.26 1.93", "Si -1.12 3.27 -1.93", "Si 2.24 3.28 -0.01", "Si 3.49 0.15 1.91", "Si -3.41 0.04 2.06", "Si 3.51 0.17 -1.93", "Si 0.61 -3.98 -0.27", "Si 1.79 -3.02 -2.03"]}, "in_the_perfect_crystal": {"nearest_atoms": "4 Si at 2.39 Å", "ang_off_its_site": 0.0, "host_atoms_that_moved_over_0.3_bonds": 0, "Lowdin_charge_e": -0.08, "moment_added_to_the_cell_muB": 0.0, "relaxation_volume_from_the_cell's_pressure_ang3": 2.2, "atoms": ["Ge 0.00 0.00 0.00", "Si 1.13 -0.80 1.95", "Si 1.13 -0.80 -1.95", "Si 0.00 2.39 0.00", "Si -2.26 -0.80 0.00", "Si 0.00 0.00 3.86", "Si 0.00 0.00 -3.86", "Si -3.34 0.00 -1.93", "Si -3.34 0.00 1.93", "Si 1.11 -3.15 1.93", "Si 1.11 -3.15 -1.93", "Si 3.34 0.00 1.93", "Si 3.34 0.00 -1.93", "Si 2.23 3.15 0.00", "Si -1.11 3.15 -1.93", "Si -2.23 -3.15 0.00", "Si -1.11 3.15 1.93"]}}, "run_times": ["r²SCAN relaxation of the host alone in the dipole's cell, with a search for lower electronic states, in our DFT code (576 atoms): 339 s on 32 vCPUs (AMD EPYC).", "a search of a defect's sites and shapes, with the learned potential PET-MAD, 2 runs (576 atoms): 204 to 404 s each on 16 vCPUs (AMD EPYC).", "r²SCAN relaxation of the defect in the dipole's cell, with a search for lower electronic states, in our DFT code, 13 runs (576 atoms): 389 to 625 s each on 32 vCPUs (AMD EPYC, Intel Xeon).", "relaxations with a learned potential, and not DFT, 6 runs (576 atoms): 3 to 11 s each on one shared H100.", "HSE06 single point of the defect in the dipole's cell, with a search for lower electronic states, in our DFT code (576 atoms): 48 s on one H100.", "HSE06 single point of the host alone in the dipole's cell, with a search for lower electronic states, in our DFT code (576 atoms): 44 s on one H200.", "r²SCAN relaxation of carriers that the clean core traps, in the dipole's cell, with a search for lower electronic states, in our DFT code, 2 runs (576 atoms): 328 to 339 s each on 32 vCPUs (AMD EPYC).", "dielectric-dependent r²SCAN hybrid single point of the defect in the dipole's cell, with a search for lower electronic states, in our DFT code (576 atoms): 56 s on one H200.", "dielectric-dependent r²SCAN hybrid single point of the host alone in the dipole's cell, with a search for lower electronic states, in our DFT code (576 atoms): 54 s on one H200.", "r²SCAN relaxation of the host alone in the perfect supercell, with a search for lower electronic states, in our DFT code (576 atoms): 321 s on 32 vCPUs (AMD EPYC).", "r²SCAN relaxation of the defect in the perfect supercell, with a search for lower electronic states, in our DFT code, 3 runs (576 atoms): 422 to 537 s each on 32 vCPUs (AMD EPYC).", "HSE06 single point of the defect in the perfect supercell, with a search for lower electronic states, in our DFT code (576 atoms): 42 s on one H200.", "HSE06 single point of the host alone in the perfect supercell, with a search for lower electronic states, in our DFT code (576 atoms): 47 s on one H100.", "dielectric-dependent r²SCAN hybrid single point of the defect in the perfect supercell, with a search for lower electronic states, in our DFT code (576 atoms): 61 s on one H200.", "dielectric-dependent r²SCAN hybrid single point of the host alone in the perfect supercell, with a search for lower electronic states, in our DFT code (576 atoms): 56 s on one H200."]}